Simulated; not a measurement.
{"formula": "Yb2HgO4", "space_group": "C2/m", "property": "electric field gradients and quadrupole couplings", "method": {"name": "r²SCAN", "program": "dft", "known_error": "These runs use the DFT code's usual PAW data, as the ground state did."}, "notes": ["The gradients are for atoms at rest. Vzz is the tensor's principal value of largest size. A coupling is the size of eQVzz/h, for the isotope's tabulated quadrupole moment Q (Stone, IAEA, INDC(NDS)-0833, 2021). A site's number counts its element's sites in the structure's order.", "Spin–orbit coupling is left out, which can move the gradients at and beside Yb and Hg. In our tests it moved some heavy elements' by next to nothing, and Bi's in Bi₂Se₃ by over half.", "We haven't compared a gradient at Hg with measurement, so the known error doesn't cover it.", "The gradients are those of the magnetic state, whose order, uneven filling of the orbitals or slight distortion can give a site a gradient or an asymmetry that the structure's symmetry forbids. Where it makes a site's atoms differ, the largest is given. An NQR line leaves out the hyperfine field of that order, which would split it.", "The remaining notes are on the crystal's structure and ground state.", "r²SCAN binds trivalent Yb too weakly, by about 0.6 eV for each Yb atom beyond its usual error, and divalent YbCl₂ by 0.4, in our tests against measurement. It also puts Yb's filled 4f levels too high, which narrows the gap of a compound of divalent Yb or closes it.", "Beside the open 4f shell of trivalent Ce, Eu or Yb, the gap in r²SCAN usually opens at the 4f levels, and was 4 to 8 times too narrow in our tests on five oxides.", "With spin–orbit coupling a gap in r²SCAN is usually too narrow, so it needn't be nearer the real one than the gap without.", "r²SCAN can choose the wrong magnetic order, or give one to a crystal that really has none."], "caution": "Some of these results are doubtful; see the notes after them.", "structure": {"cell": {"a": 13.411, "b": 3.544, "c": 9.958, "beta": 122.98}, "sites": [["Yb", "4i", 0.1183, 0, 0.4612], ["Yb", "4i", 0.3381, 0, 0.1996], ["Hg", "4i", 0.3874, 0, 0.8385], ["O", "4i", 0.0829, 0, 0.6523], ["O", "4i", 0.2668, 0, 0.3864], ["O", "4i", 0.2977, 0, 0.946], ["O", "4i", 0.4656, 0, 0.7163]], "relaxed_in": "r²SCAN", "starting_structure": "a guess, made by putting other elements into another crystal's structure, and relaxing or resizing it with learned potentials"}, "values": {"sites": {"Yb1": {"Vzz_1e21_V_per_m2": null}, "Yb2": {"Vzz_1e21_V_per_m2": null}, "Hg": {"Vzz_1e21_V_per_m2": -62.4, "asymmetry": 0.18, "Vzz_axis": "towards a neighbouring O", "isotope": "201Hg", "quadrupole_coupling_size_MHz": 583, "highest_NQR_line_MHz": 293}, "O1": {"Vzz_1e21_V_per_m2": -0.75, "asymmetry": 1.0, "isotope": "17O", "quadrupole_coupling_size_MHz": 0.462, "highest_NQR_line_MHz": 0.122}, "O2": {"Vzz_1e21_V_per_m2": 1.6, "asymmetry": 0.42, "isotope": "17O", "quadrupole_coupling_size_MHz": 0.988, "highest_NQR_line_MHz": 0.287}, "O3": {"Vzz_1e21_V_per_m2": 11.6, "asymmetry": 0.09, "isotope": "17O", "quadrupole_coupling_size_MHz": 7.18, "highest_NQR_line_MHz": 2.15}, "O4": {"Vzz_1e21_V_per_m2": 11.7, "asymmetry": 0.03, "isotope": "17O", "quadrupole_coupling_size_MHz": 7.21, "highest_NQR_line_MHz": 2.16}}}, "ground_state": {"method": "r²SCAN", "program": "dft", "energy_above_hull_meV_per_atom": 10, "magnetic_order": "antiferromagnetic", "kind_of_order_is_decided_in_this_method": false}, "notes_on_the_results": {"notes": ["In 10²¹ V/m², Vzz comes out as −1.68 (asymmetry 0.34) at Yb1 and +10.2 (asymmetry 0.05) at Yb2. That isn't given as a value, since the f shell may be partly filled, and this calculation can't be relied on for which of its orbitals are filled.", "Where the asymmetry is near 1, Vzz's sign and axis say little.", "The remaining notes are on the crystal's structure and ground state.", "The magnetic order is undecided, since the lowest states are too close to rank with confidence.", "The gap depends on the order: in r²SCAN and on the same k-points, another state, with a net moment of 2.0 μB per formula unit, has a gap that is 0.15 eV narrower."]}, "run_times": {"this_property": ["r²SCAN single point with electric field gradients (14 atoms, 225 k-points, spin-polarised): 3.4 min on 4 vCPUs (Intel Xeon)."]}}